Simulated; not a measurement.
{"material": "amorphous Al₂Ti₂O₇ on InAs", "family": "amorphous insulators on silicon, germanium and other cubic channels", "design": {"channel": "InAs", "host": "Ti", "guest": "Al", "share": 0.5, "nitrogen": 0}, "what": "one cell of amorphous Al₂Ti₂O₇", "formula": "Al20Ti20O70", "method": "Quenched from the melt with the learned potential PET-MAD, which also gave the vibrations, and relaxed with its cell in r²SCAN (our DFT code). The gap with vibrations is from one snapshot, so its difference from the gap at rest is noisy. A gap is at Γ. It passes over one filled level for every 20 anions, and up to as many empty ones that are spread over fewer than ten atoms. The optical permittivity is from r²SCAN in VASP.", "check_against_measurements": {"summary": "This method failed its check, against internal photoemission from one group on 12 channels and photoemission from seven groups on silicon. Between channels, a change in the insulator's conduction edge over the channel's valence edge was 0.68 eV off (root mean square), where 0.5 was allowed and predicting no change gives 0.70. A change of insulator was 0.69 eV off for electrons, against 0.64, and 0.87 for holes, against 0.92. Without silica, both were about twice as far off as predicting no change. Against internal photoemission, the conduction edges of insulators other than silica lay 0.5 eV too low on silicon, on average, and 0.5 eV too high on germanium. Barriers for holes were 0.7 eV too high on average, and Al₂O₃'s and HfO₂'s on silicon 0.9 to 2.3 eV too high. Nine of the alloy channels weren't compared, SiGe among them. The channel's gap, which the barrier for electrons subtracts, is unchecked, as are the density, the permittivity and the bonds.", "properties": {}}, "caveats": ["By our own rule, a cell is partly crystallised if its cations' strongest Bragg peak is over half a perfect crystal's. Glassy ones have 0.15 to 0.4 of it, and some lie between.", "The hybrid's gaps of these glasses can miss those of real films by about 2 eV either way. Silica's is 9.9 eV against a measured 8.9 (Afanas'ev and Stesmans, 2000)."], "quench_ps": 14.1, "partly_crystallised": false, "density_g_cm3": 2.952, "optical_permittivity_zz": 3.323, "gap_ev": {"r2scan": 3.294, "hse06": 4.589, "dielectric_dependent_pbe0": 5.888, "dielectric_dependent_pbe0_with_vibrations": 5.588}, "cations": {"Al": {"anions_around": 4.3, "median_bond_angstrom": 1.789}, "Ti": {"anions_around": 5.25, "median_bond_angstrom": 1.921}}, "largest_force_left_ev_angstrom": 0.033, "structure_from_learned_potential": {"lattice_angstrom": [[11.378, 0.0, 0.0], [0.0, 11.378, 0.0], [0.0, 0.0, 11.378]], "sites_fractional": [["Ti", 0.0282, 0.6993, 0.5941], ["O", 0.667, 0.0329, 0.2623], ["O", 0.3562, 0.686, 0.0253], ["Ti", 0.198, 0.6588, 0.1008], ["Al", 0.7869, 0.6938, 0.7589], ["Ti", 0.0686, 0.7777, 0.8573], ["O", 0.9914, 0.5395, 0.5665], ["Al", 0.1689, 0.4239, 0.7853], ["Al", 0.5654, 0.6788, 0.2763], ["O", 0.5145, 0.5405, 0.8804], ["Al", 0.2654, 0.4058, 0.2582], ["O", 0.1101, 0.9338, 0.3243], ["O", 0.3764, 0.7822, 0.5319], ["Al", 0.7174, 0.5483, 0.5151], ["Al", 0.1664, 0.2346, 0.0274], ["Al", 0.5433, 0.3135, 0.6341], ["O", 0.9463, 0.7201, 0.7323], ["O", 0.8308, 0.6465, 0.1298], ["Al", 0.851, 0.2011, 0.7521], ["O", 0.617, 0.568, 0.3855], ["O", 0.5883, 0.6233, 0.1357], ["O", 0.8331, 0.2834, 0.8855], ["O", 0.8297, 0.3252, 0.6548], ["Ti", 0.2454, 0.0105, 0.9638], ["O", 0.9249, 0.9775, 0.1119], ["O", 0.4072, 0.3581, 0.6959], ["Al", 0.6407, 0.8916, 0.2085], ["O", 0.5999, 0.3175, 0.7898], ["O", 0.815, 0.44, 0.4552], ["O", 0.2812, 0.0294, 0.5633], ["O", 0.0044, 0.4498, 0.7916], ["O", 0.011, 0.31, 0.4887], ["O", 0.669, 0.7922, 0.3266], ["O", 0.4347, 0.3161, 0.4914], ["Ti", 0.4557, 0.3999, 0.8505], ["Ti", 0.3051, 0.6697, 0.636], ["O", 0.8906, 0.8232, 0.2845], ["O", 0.1847, 0.313, 0.6614], ["O", 0.1492, 0.0732, 0.0756], ["O", 0.9722, 0.8023, 0.4837], ["Al", 0.0058, 0.1016, 0.1365], ["O", 0.6379, 0.2043, 0.5639], ["O", 0.7561, 0.081, 0.7425], ["O", 0.17, 0.707, 0.4181], ["Ti", 0.0494, 0.794, 0.3268], ["Ti", 0.4109, 0.9525, 0.5295], ["O", 0.4207, 0.39, 0.2894], ["O", 0.4636, 0.1658, 0.1837], ["Ti", 0.8767, 0.83, 0.1001], ["O", 0.9911, 0.51, 0.3023], ["Al", 0.9685, 0.1807, 0.4103], ["O", 0.3304, 0.9236, 0.3759], ["O", 0.0495, 0.7054, 0.1726], ["Al", 0.3777, 0.6128, 0.8935], ["O", 0.7402, 0.6641, 0.8993], ["O", 0.7239, 0.8577, 0.0865], ["Ti", 0.7978, 0.8203, 0.4246], ["O", 0.2846, 0.165, 0.3539], ["O", 0.2178, 0.5251, 0.6618], ["O", 0.1346, 0.3305, 0.9095], ["O", 0.2169, 0.5264, 0.1741], ["O", 0.0072, 0.2347, 0.0518], ["O", 0.2599, 0.2992, 0.1374], ["Al", 0.9584, 0.5696, 0.1694], ["O", 0.7254, 0.8253, 0.7103], ["O", 0.3713, 0.7004, 0.7677], ["O", 0.1591, 0.7496, 0.6682], ["O", 0.2265, 0.4094, 0.4139], ["O", 0.5015, 0.8268, 0.2046], ["Al", 0.6192, 0.1624, 0.1902], ["Ti", 0.7066, 0.5963, 0.0364], ["Ti", 0.436, 0.2187, 0.3541], ["Ti", 0.204, 0.0403, 0.4134], ["O", 0.265, 0.7767, 0.2027], ["O", 0.301, 0.4757, 0.8695], ["Al", 0.8983, 0.465, 0.6805], ["Ti", 0.6749, 0.3034, 0.9473], ["O", 0.6823, 0.1905, 0.0575], ["Al", 0.3874, 0.8118, 0.1087], ["O", 0.7736, 0.6925, 0.5012], ["Al", 0.0738, 0.2194, 0.6107], ["O", 0.8161, 0.1867, 0.4371], ["O", 0.616, 0.2384, 0.329], ["O", 0.4912, 0.3191, 0.9894], ["Al", 0.9703, 0.4512, 0.4363], ["Ti", 0.6845, 0.9655, 0.6641], ["O", 0.9514, 0.8054, 0.953], ["Al", 0.7532, 0.3111, 0.519], ["O", 0.7328, 0.9622, 0.4978], ["O", 0.3034, 0.1683, 0.9561], ["O", 0.4956, 0.0762, 0.4334], ["O", 0.6168, 0.4259, 0.5474], ["O", 0.5239, 0.9673, 0.6436], ["O", 0.421, 0.6398, 0.3333], ["O", 0.7134, 0.4343, 0.0189], ["Ti", 0.6617, 0.1069, 0.4273], ["O", 0.0741, 0.1033, 0.5018], ["O", 0.9743, 0.4765, 0.0467], ["O", 0.9958, 0.1718, 0.7282], ["Ti", 0.4837, 0.4813, 0.4197], ["Ti", 0.2872, 0.4033, 0.5627], ["Al", 0.3905, 0.2378, 0.0701], ["O", 0.7753, 0.5603, 0.6748], ["O", 0.3928, 0.5423, 0.5379], ["O", 0.1588, 0.9133, 0.8714], ["Ti", 0.3132, 0.758, 0.3685], ["O", 0.0187, 0.1536, 0.2756], ["O", 0.3644, 0.9347, 0.0241], ["O", 0.1441, 0.6671, 0.9419], ["Ti", 0.9735, 0.361, 0.9459]]}, "structure_after_r2scan": {"lattice_angstrom": [[11.633, -0.094, -0.169], [-0.094, 11.359, -0.258], [-0.169, -0.258, 11.148]], "sites_fractional": [["Ti", 0.0205, 0.7042, 0.5887], ["O", 0.6635, 0.0326, 0.2598], ["O", 0.3507, 0.6864, 0.0337], ["Ti", 0.1959, 0.6518, 0.1016], ["Al", 0.7895, 0.6954, 0.7614], ["Ti", 0.0655, 0.7667, 0.8589], ["O", 0.9891, 0.5418, 0.5647], ["Al", 0.1741, 0.427, 0.7887], ["Al", 0.5614, 0.6818, 0.2811], ["O", 0.5189, 0.5446, 0.8957], ["Al", 0.2728, 0.4054, 0.2583], ["O", 0.1131, 0.9417, 0.3177], ["O", 0.3657, 0.7874, 0.5435], ["Al", 0.7221, 0.5499, 0.5098], ["Al", 0.1674, 0.2328, 0.0218], ["Al", 0.5467, 0.3178, 0.6326], ["O", 0.9427, 0.7243, 0.7298], ["O", 0.8287, 0.6459, 0.1283], ["Al", 0.8505, 0.2059, 0.7441], ["O", 0.6125, 0.5785, 0.3945], ["O", 0.5874, 0.6219, 0.139], ["O", 0.8333, 0.2882, 0.8834], ["O", 0.8269, 0.3295, 0.6509], ["Ti", 0.2402, 0.0053, 0.9718], ["O", 0.9202, 0.9769, 0.0973], ["O", 0.4134, 0.3608, 0.6956], ["Al", 0.6395, 0.8872, 0.2059], ["O", 0.6025, 0.3225, 0.7914], ["O", 0.8097, 0.4355, 0.4457], ["O", 0.2868, 0.0374, 0.5704], ["O", 0.0105, 0.4497, 0.7873], ["O", 0.0054, 0.3138, 0.4883], ["O", 0.6756, 0.7917, 0.324], ["O", 0.4377, 0.3154, 0.4911], ["Ti", 0.4614, 0.401, 0.856], ["Ti", 0.2991, 0.6687, 0.6426], ["O", 0.8946, 0.8287, 0.2789], ["O", 0.1911, 0.3121, 0.6624], ["O", 0.1472, 0.0739, 0.0818], ["O", 0.9791, 0.8171, 0.4819], ["Al", 0.0009, 0.1032, 0.1242], ["O", 0.6382, 0.2057, 0.5654], ["O", 0.7608, 0.0815, 0.7424], ["O", 0.1649, 0.7111, 0.418], ["Ti", 0.0533, 0.8, 0.3241], ["Ti", 0.4094, 0.9544, 0.5359], ["O", 0.4253, 0.3959, 0.2902], ["O", 0.4666, 0.1656, 0.1807], ["Ti", 0.869, 0.8296, 0.0948], ["O", 0.9847, 0.5146, 0.302], ["Al", 0.9624, 0.1801, 0.4063], ["O", 0.3315, 0.9218, 0.3804], ["O", 0.0516, 0.7008, 0.1734], ["Al", 0.3838, 0.6128, 0.9012], ["O", 0.7388, 0.6613, 0.8979], ["O", 0.7178, 0.8521, 0.081], ["Ti", 0.8072, 0.8195, 0.4204], ["O", 0.2892, 0.159, 0.3503], ["O", 0.221, 0.5226, 0.6652], ["O", 0.141, 0.3376, 0.912], ["O", 0.22, 0.5246, 0.1793], ["O", 0.0122, 0.2281, 0.0332], ["O", 0.2653, 0.2964, 0.1361], ["Al", 0.9536, 0.5714, 0.1674], ["O", 0.7244, 0.82, 0.708], ["O", 0.37, 0.7009, 0.7774], ["O", 0.1517, 0.7403, 0.674], ["O", 0.232, 0.4008, 0.4129], ["O", 0.5011, 0.8264, 0.2105], ["Al", 0.62, 0.1636, 0.1901], ["Ti", 0.6994, 0.5967, 0.0355], ["Ti", 0.4409, 0.2096, 0.3555], ["Ti", 0.2097, 0.0426, 0.4169], ["O", 0.2595, 0.7781, 0.2086], ["O", 0.3103, 0.4745, 0.8729], ["Al", 0.9013, 0.4677, 0.6774], ["Ti", 0.6808, 0.3006, 0.9467], ["O", 0.6823, 0.1898, 0.0572], ["Al", 0.3796, 0.8159, 0.1207], ["O", 0.7984, 0.6856, 0.4878], ["Al", 0.073, 0.2274, 0.6087], ["O", 0.8138, 0.1793, 0.4408], ["O", 0.6173, 0.2375, 0.3359], ["O", 0.4893, 0.3119, 0.9878], ["Al", 0.9615, 0.4498, 0.4309], ["Ti", 0.6866, 0.961, 0.6657], ["O", 0.9499, 0.7891, 0.9549], ["Al", 0.7471, 0.3108, 0.5116], ["O", 0.7331, 0.9591, 0.4993], ["O", 0.2964, 0.1607, 0.9517], ["O", 0.4965, 0.0732, 0.4316], ["O", 0.6177, 0.4285, 0.5447], ["O", 0.5297, 0.9693, 0.646], ["O", 0.4201, 0.6452, 0.3381], ["O", 0.7114, 0.4342, 0.0252], ["Ti", 0.6628, 0.0994, 0.43], ["O", 0.0777, 0.1113, 0.493], ["O", 0.9747, 0.4748, 0.0441], ["O", 0.9935, 0.1828, 0.7243], ["Ti", 0.4848, 0.484, 0.4251], ["Ti", 0.2924, 0.3999, 0.565], ["Al", 0.3898, 0.2336, 0.0667], ["O", 0.7804, 0.5623, 0.6697], ["O", 0.3903, 0.5446, 0.5424], ["O", 0.1523, 0.9035, 0.8771], ["Ti", 0.3096, 0.7551, 0.3754], ["O", 0.9894, 0.1666, 0.2621], ["O", 0.3585, 0.9377, 0.0381], ["O", 0.1409, 0.6546, 0.9398], ["Ti", 0.98, 0.3594, 0.9372]]}, "run_times": ["r²SCAN and HSE06 on the channel's crystal in our DFT code (8 atoms): 52 s on 16 vCPUs (AMD EPYC).", "melt, quench and vibrations of the glass with PET-MAD, 6 runs (110 atoms): 818 to 1,363 s each on 4 vCPUs (Intel Xeon).", "r²SCAN relaxation of the glass in our DFT code, 6 runs (110 atoms): 114 to 442 s each on 16 vCPUs (AMD EPYC, Intel Xeon).", "levels of the glass in our DFT code, once with HSE06 and twice with dielectric-dependent PBE0, 6 runs (110 atoms): 258 to 387 s each on 16 vCPUs (AMD EPYC, Intel Xeon).", "melt and quench of the insulator on the channel with PET-MAD, 10 runs (265 atoms): 647 to 1,801 s each on 16 vCPUs (AMD EPYC, Intel Xeon).", "r²SCAN relaxation of the stack in our DFT code, 10 runs (265 atoms): 311 to 1,133 s each on 16 vCPUs (AMD EPYC, Intel Xeon)."]}